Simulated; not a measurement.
{"series": "Core levels after adsorption of ZrCl4 on the bare nonpolar faces of hexagonal semiconductors", "what_changes": "the compound", "about": "These values are gathered from the members' own records, and the series may have further members that aren't given here. A pair of members is compared in the methods that have both. The methods disagree on it if two put it in opposite orders, each by more than any stated margin, and it's otherwise too close to tell if one is within that margin. Signs are counted likewise. A percentage is null where the mean size is within the margin. Agreement between methods doesn't show that they're right.", "quantities": [{"quantity": "Zr 3d5/2 binding energy from the clean face's vacuum level, in eV", "methods_and_checks": ["Plane-wave PAW DFT in VASP 6.6.1, as the difference of total energies with and without a core hole, corrected on a surface for the hole's periodic images. Each functional takes the same structure, which r²SCAN+rVV10 in our DFT code relaxed, mostly from a learned potential's proposal. Each element's binding energies are tied to one measured line, so the functionals' agreement on their size shows little, and it's their changes between members that test them. The runs have a frozen core, and on our test molecules r²SCAN's 2p shifts of Al, Si, P and S were on average 6 to 7% larger than all-electron PySCF's, by up to 0.6 eV, and some metals' were off by as large a share or more. A small shift whose initial- and final-state parts nearly cancel can be off by a larger one. A member with unlike atoms of an element gives the sort that its note names. Unless the quantity names an element, that atom can be of another element from one member to the next, as the one that binds comes first. Outside metals each face has its own zero, its vacuum level, so a change of binding energy between faces includes that of their potentials, and spectra wouldn't show it as it stands. Members can differ in their site and coverage, and their own records have the known errors."], "members": [{"member": "bare AlN(10-10)", "note": "3d5/2 of Zr in ZrCl4, bonded to 4 Cl, and to 2 N of the surface; its own record has a doubt; its sort is unchecked against measurements. Its energy was slow to settle, probably as electrons drifted into a level that the hole pulls down, so every functional's value may include some or all of that transfer. Its values, but for PBEsol's, are from a second start, which stops sooner, with less transfer of electrons, and where a transfer is real the first may be the better.", "r²SCAN": 187.26, "HSE06": 187.28, "PBEsol": 186.85}, {"member": "bare GaN(10-10)", "note": "3d5/2 of Zr in ZrCl4, bonded to 4 Cl, and to 2 N of the surface; its own record has a doubt; its sort is unchecked against measurements. Its energy was slow to settle, probably as electrons drifted into a level that the hole pulls down, so every functional's value may include some or all of that transfer.", "r²SCAN": 187.17, "HSE06": 187.2, "PBEsol": 186.79}], "agreement": {"margin": 0.1, "all methods": {"on_each_member's_sign": {"agree": 2, "disagree": 0}, "on_each_pair's_order": {"agree": 0, "disagree": 0, "too_close_to_tell": 1}}, "HSE06 against r²SCAN": {"on_each_member's_sign": {"agree": 2, "disagree": 0}, "on_each_pair's_order": {"agree": 0, "disagree": 0, "too_close_to_tell": 1}, "mean_difference": 0.025, "mean_absolute_difference_as_percent_of_the_mean_size": 0.0, "mean_absolute_difference_in_changes_between_members_as_percent_of_their_mean_size": null}, "PBEsol against r²SCAN": {"on_each_member's_sign": {"agree": 2, "disagree": 0}, "on_each_pair's_order": {"agree": 0, "disagree": 0, "too_close_to_tell": 1}, "mean_difference": -0.395, "mean_absolute_difference_as_percent_of_the_mean_size": 0.2, "mean_absolute_difference_in_changes_between_members_as_percent_of_their_mean_size": null}}}, {"quantity": "shift from free ZrCl4's Zr bonded to 4 Cl, in eV", "methods_and_checks": ["Plane-wave PAW DFT in VASP 6.6.1, as the difference of total energies with and without a core hole, corrected on a surface for the hole's periodic images. Each functional takes the same structure, which r²SCAN+rVV10 in our DFT code relaxed, mostly from a learned potential's proposal. Each element's binding energies are tied to one measured line, so the functionals' agreement on their size shows little, and it's their changes between members that test them. The runs have a frozen core, and on our test molecules r²SCAN's 2p shifts of Al, Si, P and S were on average 6 to 7% larger than all-electron PySCF's, by up to 0.6 eV, and some metals' were off by as large a share or more. A small shift whose initial- and final-state parts nearly cancel can be off by a larger one. A member with unlike atoms of an element gives the sort that its note names. Unless the quantity names an element, that atom can be of another element from one member to the next, as the one that binds comes first. Outside metals each face has its own zero, its vacuum level, so a change of binding energy between faces includes that of their potentials, and spectra wouldn't show it as it stands. Members can differ in their site and coverage, and their own records have the known errors."], "members": [{"member": "bare AlN(10-10)", "note": "3d5/2 of Zr in ZrCl4, bonded to 4 Cl, and to 2 N of the surface; counted from free ZrCl4's Zr bonded to 4 Cl; its own record has a doubt; its sort is unchecked against measurements. Its energy was slow to settle, probably as electrons drifted into a level that the hole pulls down, so every functional's value may include some or all of that transfer. Its values, but for PBEsol's, are from a second start, which stops sooner, with less transfer of electrons, and where a transfer is real the first may be the better.", "r²SCAN": -2.09, "HSE06": -2.07, "PBEsol": -2.1}, {"member": "bare GaN(10-10)", "note": "3d5/2 of Zr in ZrCl4, bonded to 4 Cl, and to 2 N of the surface; counted from free ZrCl4's Zr bonded to 4 Cl; its own record has a doubt; its sort is unchecked against measurements. Its energy was slow to settle, probably as electrons drifted into a level that the hole pulls down, so every functional's value may include some or all of that transfer.", "r²SCAN": -2.18, "HSE06": -2.15, "PBEsol": -2.16}], "agreement": {"margin": 0.1, "all methods": {"on_each_member's_sign": {"agree": 2, "disagree": 0}, "on_each_pair's_order": {"agree": 0, "disagree": 0, "too_close_to_tell": 1}}, "HSE06 against r²SCAN": {"on_each_member's_sign": {"agree": 2, "disagree": 0}, "on_each_pair's_order": {"agree": 0, "disagree": 0, "too_close_to_tell": 1}, "mean_difference": 0.025, "mean_absolute_difference_as_percent_of_the_mean_size": 1.2, "mean_absolute_difference_in_changes_between_members_as_percent_of_their_mean_size": null}, "PBEsol against r²SCAN": {"on_each_member's_sign": {"agree": 2, "disagree": 0}, "on_each_pair's_order": {"agree": 0, "disagree": 0, "too_close_to_tell": 1}, "mean_difference": 0.005, "mean_absolute_difference_as_percent_of_the_mean_size": 0.7, "mean_absolute_difference_in_changes_between_members_as_percent_of_their_mean_size": null}}}, {"quantity": "Cl 2p3/2 binding energy from the clean face's vacuum level, in eV", "methods_and_checks": ["Plane-wave PAW DFT in VASP 6.6.1, as the difference of total energies with and without a core hole, corrected on a surface for the hole's periodic images. Each functional takes the same structure, which r²SCAN+rVV10 in our DFT code relaxed, mostly from a learned potential's proposal. Each element's binding energies are tied to one measured line, so the functionals' agreement on their size shows little, and it's their changes between members that test them. The runs have a frozen core, and on our test molecules r²SCAN's 2p shifts of Al, Si, P and S were on average 6 to 7% larger than all-electron PySCF's, by up to 0.6 eV, and some metals' were off by as large a share or more. A small shift whose initial- and final-state parts nearly cancel can be off by a larger one. A member with unlike atoms of an element gives the sort that its note names. Unless the quantity names an element, that atom can be of another element from one member to the next, as the one that binds comes first. Outside metals each face has its own zero, its vacuum level, so a change of binding energy between faces includes that of their potentials, and spectra wouldn't show it as it stands. Members can differ in their site and coverage, and their own records have the known errors."], "members": [{"member": "bare AlN(10-10)", "note": "2p3/2 of Cl in ZrCl4, bonded to Zr, and to Al of the surface; its sort is unchecked against measurements", "r²SCAN": 204.4, "HSE06": 204.39, "PBEsol": 204.4}, {"member": "bare GaN(10-10)", "note": "2p3/2 of Cl in ZrCl4, bonded to Zr, and to Ga of the surface; its sort is unchecked against measurements", "r²SCAN": 204.12, "HSE06": 204.11, "PBEsol": 204.12}], "agreement": {"margin": 0.1, "all methods": {"on_each_member's_sign": {"agree": 2, "disagree": 0}, "on_each_pair's_order": {"agree": 1, "disagree": 0}}, "HSE06 against r²SCAN": {"on_each_member's_sign": {"agree": 2, "disagree": 0}, "on_each_pair's_order": {"agree": 1, "disagree": 0}, "mean_difference": -0.01, "mean_absolute_difference_as_percent_of_the_mean_size": 0.0, "mean_absolute_difference_in_changes_between_members_as_percent_of_their_mean_size": 0.0}, "PBEsol against r²SCAN": {"on_each_member's_sign": {"agree": 2, "disagree": 0}, "on_each_pair's_order": {"agree": 1, "disagree": 0}, "mean_difference": 0.0, "mean_absolute_difference_as_percent_of_the_mean_size": 0.0, "mean_absolute_difference_in_changes_between_members_as_percent_of_their_mean_size": 0.0}}}, {"quantity": "shift from free ZrCl4's Cl bonded to Zr, in eV", "methods_and_checks": ["Plane-wave PAW DFT in VASP 6.6.1, as the difference of total energies with and without a core hole, corrected on a surface for the hole's periodic images. Each functional takes the same structure, which r²SCAN+rVV10 in our DFT code relaxed, mostly from a learned potential's proposal. Each element's binding energies are tied to one measured line, so the functionals' agreement on their size shows little, and it's their changes between members that test them. The runs have a frozen core, and on our test molecules r²SCAN's 2p shifts of Al, Si, P and S were on average 6 to 7% larger than all-electron PySCF's, by up to 0.6 eV, and some metals' were off by as large a share or more. A small shift whose initial- and final-state parts nearly cancel can be off by a larger one. A member with unlike atoms of an element gives the sort that its note names. Unless the quantity names an element, that atom can be of another element from one member to the next, as the one that binds comes first. Outside metals each face has its own zero, its vacuum level, so a change of binding energy between faces includes that of their potentials, and spectra wouldn't show it as it stands. Members can differ in their site and coverage, and their own records have the known errors."], "members": [{"member": "bare AlN(10-10)", "note": "2p3/2 of Cl in ZrCl4, bonded to Zr, and to Al of the surface; counted from free ZrCl4's Cl bonded to Zr; its sort is unchecked against measurements", "r²SCAN": -1.59, "HSE06": -1.63, "PBEsol": -1.61}, {"member": "bare GaN(10-10)", "note": "2p3/2 of Cl in ZrCl4, bonded to Zr, and to Ga of the surface; counted from free ZrCl4's Cl bonded to Zr; its sort is unchecked against measurements", "r²SCAN": -1.88, "HSE06": -1.92, "PBEsol": -1.88}], "agreement": {"margin": 0.1, "all methods": {"on_each_member's_sign": {"agree": 2, "disagree": 0}, "on_each_pair's_order": {"agree": 1, "disagree": 0}}, "HSE06 against r²SCAN": {"on_each_member's_sign": {"agree": 2, "disagree": 0}, "on_each_pair's_order": {"agree": 1, "disagree": 0}, "mean_difference": -0.04, "mean_absolute_difference_as_percent_of_the_mean_size": 2.3, "mean_absolute_difference_in_changes_between_members_as_percent_of_their_mean_size": 0.0}, "PBEsol against r²SCAN": {"on_each_member's_sign": {"agree": 2, "disagree": 0}, "on_each_pair's_order": {"agree": 1, "disagree": 0}, "mean_difference": -0.01, "mean_absolute_difference_as_percent_of_the_mean_size": 0.6, "mean_absolute_difference_in_changes_between_members_as_percent_of_their_mean_size": 6.9}}}, {"quantity": "shift from the substrate's own line, of a surface atom that the species has changed, in eV", "methods_and_checks": ["Plane-wave PAW DFT in VASP 6.6.1, as the difference of total energies with and without a core hole, corrected on a surface for the hole's periodic images. Each functional takes the same structure, which r²SCAN+rVV10 in our DFT code relaxed, mostly from a learned potential's proposal. Each element's binding energies are tied to one measured line, so the functionals' agreement on their size shows little, and it's their changes between members that test them. The runs have a frozen core, and on our test molecules r²SCAN's 2p shifts of Al, Si, P and S were on average 6 to 7% larger than all-electron PySCF's, by up to 0.6 eV, and some metals' were off by as large a share or more. A small shift whose initial- and final-state parts nearly cancel can be off by a larger one. A member with unlike atoms of an element gives the sort that its note names. Unless the quantity names an element, that atom can be of another element from one member to the next, as the one that binds comes first. Outside metals each face has its own zero, its vacuum level, so a change of binding energy between faces includes that of their potentials, and spectra wouldn't show it as it stands. Members can differ in their site and coverage, and their own records have the known errors."], "members": [{"member": "bare AlN(10-10)", "note": "2p3/2 of surface Al bonded to 3 N, and to Cl of the species; the mean of 2 at 0.53 and 2 at 1.25 in r²SCAN; its sort is unchecked against measurements", "r²SCAN": 0.89, "HSE06": 0.93, "PBEsol": 0.82}, {"member": "bare GaN(10-10)", "note": "2p3/2 of surface Ga bonded to 3 N, and to Cl of the species; the mean of 2 at 0.38 and 2 at 0.99 in r²SCAN; its sort is unchecked against measurements", "r²SCAN": 0.68, "HSE06": 0.74, "PBEsol": 0.63}], "agreement": {"margin": 0.1, "all methods": {"on_each_member's_sign": {"agree": 2, "disagree": 0}, "on_each_pair's_order": {"agree": 1, "disagree": 0}}, "HSE06 against r²SCAN": {"on_each_member's_sign": {"agree": 2, "disagree": 0}, "on_each_pair's_order": {"agree": 1, "disagree": 0}, "mean_difference": 0.05, "mean_absolute_difference_as_percent_of_the_mean_size": 6.4, "mean_absolute_difference_in_changes_between_members_as_percent_of_their_mean_size": 9.5}, "PBEsol against r²SCAN": {"on_each_member's_sign": {"agree": 2, "disagree": 0}, "on_each_pair's_order": {"agree": 1, "disagree": 0}, "mean_difference": -0.06, "mean_absolute_difference_as_percent_of_the_mean_size": 7.6, "mean_absolute_difference_in_changes_between_members_as_percent_of_their_mean_size": 9.5}}}]}